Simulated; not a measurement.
{"material": "amorphous SiO₂/largely crystalline HfO₂ with an oxide layer of 50% Li and 50% Mg", "family": "dipole layers between amorphous silica and largely crystalline hafnia", "design": {"dopant": "Li", "codopant": "Mg", "share": 50}, "added_cations_1e14_per_cm2": {"Li": 3.63, "Mg": 3.63}, "method": "Learned potentials made this structure. NEP89 quenched the two films, and PET-MAD relaxed them, and then, with every mass set to 25 u, melted the middle of the stack at 5000 K, held it at 3200 K for 4.5 ps, cooled it to 1400 K in 9 ps and then to 100 K, and relaxed it. r²SCAN at 500 eV (PAW, Γ point, dipole correction) then relaxed it for up to 12 steps, towards 0.12 eV/Å. Atoms tagged 0 stayed where the potentials put them, and those tagged 2 moved as one body. The undoped stacks' and crystalline oxides' values were calculated beforehand in the DFT code, with the same PAW files. A threshold shift is the vacuum step of a blank, which is the same stack with a layer of HfO₂, less this stack's.", "check_against_measurements": "This method missed its check: for six elements, differences between mean shifts were 0.32 V off, where 0.25 was allowed and predicting no change gives 0.44. That supports a large change's direction, and not its size. The other quantities are unchecked. No measured shift was compared for Li.", "limits": "There is no silicon channel, gate metal or fixed charge, and the layer was put at the interface by hand. The potentials have no explicit long-range electrostatics. PET-MAD's energies favour large dipoles more than r²SCAN's do, so it probably exaggerates differences between layers. The slab's free faces can set its gap. The melt's height is fixed by an assumed volume for each oxide, which the added thickness mostly repeats.", "note": "This is one small glass. Its step scatters from glass to glass by 0.6 to 1.2 V, depending on the layer, so only the mean of many is a prediction. A state's shares are as the DFT code divides it among the atoms, and another division would give other shares.", "zero_of_the_shifts": "The blank only adds HfO₂ to HfO₂, which should shift nothing, yet its vacuum step lies 0.26 ± 0.05 V from that of the stack with no layer, for an unknown cause. So the zero of these shifts is unsure by about that much, and those from the blank were mostly more negative than the measured ones.", "threshold_shift_of_all_cells_V": {"mean": -0.678, "standard_error": 0.085, "cells": 128, "mean_from_the_stack_with_no_layer": -0.414}, "r2SCAN": {"vacuum_step_hafnia_less_silica_eV": -1.154, "slab_gap_eV": 3.967, "highest_filled_state_shares": {"O": 0.92, "Si": 0.0, "Hf": 0.06, "Mg": 0.01, "Li": 0.0}, "lowest_empty_state_shares": {"O": 0.4, "Si": 0.0, "Hf": 0.58, "Mg": 0.01, "Li": 0.0}, "threshold_shift_V": -0.769, "largest_force_left_eV_per_angstrom": 0.096, "dopants": {"Li": {"effective_coordination_number": 2.88, "oxygen_bond_angstrom": 1.938, "share_of_its_oxygens_on_Si": 0.73, "share_of_its_oxygens_on_Hf": 0.36}, "Mg": {"effective_coordination_number": 3.71, "oxygen_bond_angstrom": 2.021, "share_of_its_oxygens_on_Si": 0.4, "share_of_its_oxygens_on_Hf": 0.8}}, "Si_O_Si_bridges": 40, "oxygens_on_one_Si": 16, "O_O_bonds": 0}, "structure_from_the_learned_potentials": {"cell_angstrom": [10.5, 10.5, 28.0], "elements": "O O O O O Si O Si O O O O Si O Si O Si O Si O O O O Si O Si Si Si O Si O O O Si O Si Si O Si Si O O Si O O Si O Si O O O O O O O Si Si O O O O Si O O O O O O Si O O Si O O O O Hf O Hf Hf Hf Hf O O O O O O O Hf O O O O O O Hf O Hf Hf O O O O O O Hf O O O O Hf O Hf O O O Hf O Hf O O O O Hf O O O O O Hf Hf Hf O O Hf Hf O O Hf O Hf Hf Hf O Mg Mg O Li Li Mg Mg O Li Li O O O", "tags": "11101000101010011001111111101001000111111101001000110011101000000100001011211122222121222121112122121111212211212121222222112212221211111211211211111111111111", "positions_angstrom": [[3.947, 2.118, 10.069], [2.423, 7.497, 9.887], [6.282, 5.037, 11.289], [7.817, 4.798, 8.16], [10.289, 6.891, 12.206], [1.522, 1.25, 6.409], [5.402, 3.393, 7.903], [4.64, 0.647, 6.54], [8.092, 10.422, 11.578], [2.52, 8.545, 5.589], [3.714, 4.929, 9.87], [1.077, 5.396, 6.89], [4.479, 0.713, 9.658], [9.558, 6.74, 8.121], [8.636, 4.002, 7.004], [9.389, 1.097, 9.505], [3.141, 6.803, 13.542], [3.071, 0.876, 6.295], [10.462, 2.067, 8.762], [5.95, 0.289, 13.353], [3.07, 6.18, 12.029], [7.527, 6.84, 9.746], [10.057, 1.69, 12.037], [9.742, 5.335, 11.967], [0.423, 4.267, 12.23], [0.088, 7.607, 13.685], [6.593, 0.565, 11.905], [1.106, 8.886, 6.306], [8.533, 4.98, 12.991], [4.436, 5.568, 5.908], [0.708, 10.421, 5.846], [0.734, 2.825, 10.01], [4.964, 9.688, 5.906], [10.241, 6.297, 6.702], [1.336, 2.779, 5.803], [6.132, 7.372, 13.688], [3.543, 6.447, 10.507], [9.634, 6.762, 14.716], [0.73, 2.768, 11.656], [9.536, 0.444, 11.038], [4.973, 7.162, 10.371], [9.421, 5.227, 10.368], [2.011, 4.146, 6.436], [10.01, 9.08, 14.039], [1.316, 8.785, 7.933], [4.153, 4.334, 8.388], [2.163, 2.322, 12.233], [5.995, 3.208, 6.379], [0.04, 7.7, 5.924], [4.352, 5.691, 7.529], [0.241, 9.884, 11.0], [1.726, 7.601, 13.812], [7.597, 3.036, 6.273], [9.241, 5.176, 6.034], [3.134, 10.092, 9.679], [8.528, 2.574, 16.028], [6.408, 6.595, 10.886], [9.753, 3.099, 7.745], [6.786, 7.445, 12.212], [5.626, 4.54, 5.514], [3.855, 8.33, 7.828], [4.02, 8.399, 6.198], [4.667, 7.1, 5.462], [5.421, 1.825, 5.774], [1.115, 1.322, 7.954], [5.588, 0.092, 10.683], [2.792, 3.655, 7.789], [5.012, 0.698, 8.124], [2.661, 8.774, 8.85], [3.067, 4.83, 5.394], [6.879, 2.176, 11.759], [8.626, 5.834, 9.09], [3.887, 8.15, 16.846], [5.745, 0.48, 18.985], [2.226, 2.013, 22.605], [3.301, 5.669, 14.646], [4.176, 9.418, 18.288], [9.148, 4.036, 16.643], [7.475, 8.411, 22.178], [2.224, 5.824, 21.082], [0.475, 8.412, 22.18], [0.475, 3.16, 22.18], [7.475, 6.938, 20.79], [8.948, 8.578, 18.2], [0.474, 9.662, 20.596], [7.942, 6.85, 16.574], [0.476, 1.689, 20.79], [5.726, 7.266, 22.604], [0.476, 4.412, 20.597], [4.821, 4.56, 15.406], [9.223, 9.705, 22.551], [6.31, 5.79, 14.252], [2.223, 5.541, 19.001], [2.167, 2.923, 17.906], [9.224, 2.013, 22.604], [7.571, 2.127, 17.336], [3.976, 8.411, 22.181], [7.474, 1.688, 20.79], [7.569, 10.334, 18.366], [5.724, 5.824, 21.082], [4.481, 0.252, 16.721], [0.137, 9.557, 16.489], [4.517, 7.714, 13.619], [6.56, 4.688, 16.572], [2.224, 7.264, 22.606], [8.884, 5.585, 18.936], [5.724, 0.575, 21.079], [9.225, 7.264, 22.605], [6.154, 8.601, 18.404], [2.067, 8.286, 18.672], [3.973, 4.41, 20.599], [0.491, 9.546, 18.442], [7.474, 9.662, 20.594], [8.206, 5.31, 15.253], [3.973, 9.661, 20.597], [2.051, 1.094, 14.951], [2.222, 9.706, 22.554], [2.224, 0.576, 21.081], [0.475, 6.939, 20.791], [9.225, 0.576, 21.079], [5.725, 2.015, 22.605], [5.724, 4.456, 22.556], [9.388, 0.467, 18.982], [6.04, 5.747, 18.982], [7.475, 3.16, 22.18], [3.975, 1.688, 20.791], [2.247, 0.266, 18.443], [3.974, 6.937, 20.794], [7.472, 4.411, 20.597], [2.222, 4.455, 22.557], [7.129, 4.016, 18.394], [9.225, 5.825, 21.081], [7.477, 7.121, 18.507], [0.701, 6.337, 16.864], [5.404, 3.147, 18.612], [2.786, 1.406, 16.72], [3.598, 4.034, 18.586], [9.224, 4.454, 22.553], [3.904, 5.265, 17.091], [8.879, 8.566, 15.894], [5.725, 9.706, 22.553], [2.477, 6.789, 17.366], [6.705, 3.774, 12.776], [3.975, 3.16, 22.181], [6.945, 8.349, 14.649], [0.284, 0.277, 14.829], [0.134, 4.98, 18.141], [7.583, 10.05, 16.381], [1.915, 0.384, 10.973], [0.308, 8.103, 10.678], [3.323, 2.221, 13.842], [5.98, 10.028, 15.128], [4.051, 2.766, 15.863], [3.473, 3.388, 11.159], [5.621, 1.691, 17.47], [4.868, 3.536, 13.521], [7.665, 3.263, 14.738], [9.589, 1.554, 15.533]]}, "structure_after_r2SCAN": {"cell_angstrom": [10.5, 10.5, 28.0], "elements": "O O O O O Si O Si O O O O Si O Si O Si O Si O O O O Si O Si Si Si O Si O O O Si O Si Si O Si Si O O Si O O Si O Si O O O O O O O Si Si O O O O Si O O O O O O Si O O Si O O O O Hf O Hf Hf Hf Hf O O O O O O O Hf O O O O O O Hf O Hf Hf O O O O O O Hf O O O O Hf O Hf O O O Hf O Hf O O O O Hf O O O O O Hf Hf Hf O O Hf Hf O O Hf O Hf Hf Hf O Mg Mg O Li Li Mg Mg O Li Li O O O", "tags": "11101000101010011001111111101001000111111101001000110011101000000100001011211122222121222121112122121111212211212121222222112212221211111211211211111111111111", "positions_angstrom": [[3.958, 2.079, 10.106], [2.394, 7.486, 9.859], [6.298, 5.072, 11.124], [7.817, 4.798, 8.16], [10.32, 6.904, 12.028], [1.522, 1.25, 6.409], [5.402, 3.393, 7.903], [4.64, 0.647, 6.54], [8.117, 10.431, 11.568], [2.52, 8.545, 5.589], [3.691, 4.913, 9.856], [1.077, 5.396, 6.89], [4.491, 0.686, 9.654], [9.558, 6.74, 8.121], [8.636, 4.002, 7.004], [9.389, 1.099, 9.497], [3.12, 6.872, 13.446], [3.071, 0.876, 6.295], [10.462, 2.067, 8.762], [5.92, 0.407, 13.257], [3.082, 6.169, 11.973], [7.562, 6.9, 9.686], [10.092, 1.677, 12.021], [9.768, 5.344, 11.881], [0.431, 4.277, 12.209], [0.082, 7.667, 13.487], [6.615, 0.592, 11.816], [1.106, 8.886, 6.306], [8.517, 5.025, 12.852], [4.436, 5.568, 5.908], [0.708, 10.421, 5.846], [0.726, 2.842, 9.991], [4.964, 9.688, 5.906], [10.241, 6.297, 6.702], [1.336, 2.779, 5.803], [6.086, 7.422, 13.537], [3.53, 6.442, 10.453], [9.631, 6.816, 14.503], [0.739, 2.782, 11.63], [9.561, 0.438, 11.018], [4.946, 7.167, 10.248], [9.43, 5.162, 10.306], [2.011, 4.146, 6.436], [9.968, 9.131, 13.788], [1.316, 8.785, 7.933], [4.153, 4.334, 8.388], [2.18, 2.333, 12.162], [5.995, 3.208, 6.379], [0.04, 7.7, 5.924], [4.352, 5.691, 7.529], [0.28, 9.895, 10.948], [1.714, 7.692, 13.652], [7.597, 3.036, 6.273], [9.241, 5.176, 6.034], [3.147, 10.078, 9.677], [8.503, 2.592, 15.752], [6.396, 6.637, 10.766], [9.753, 3.099, 7.745], [6.747, 7.513, 12.07], [5.626, 4.54, 5.514], [3.855, 8.33, 7.828], [4.02, 8.399, 6.198], [4.667, 7.1, 5.462], [5.421, 1.825, 5.774], [1.115, 1.322, 7.954], [5.629, 0.041, 10.62], [2.792, 3.655, 7.789], [5.012, 0.698, 8.124], [2.661, 8.774, 8.85], [3.067, 4.83, 5.394], [6.903, 2.193, 11.566], [8.626, 5.834, 9.09], [3.918, 8.151, 16.56], [5.732, 0.482, 18.709], [2.22, 2.004, 22.323], [3.267, 5.77, 14.585], [4.166, 9.398, 18.022], [9.182, 4.042, 16.321], [7.47, 8.402, 21.896], [2.218, 5.815, 20.801], [0.469, 8.403, 21.899], [0.47, 3.151, 21.898], [7.47, 6.928, 20.508], [8.94, 8.58, 17.944], [0.469, 9.653, 20.314], [7.919, 6.895, 16.31], [0.47, 1.68, 20.508], [5.72, 7.256, 22.322], [0.47, 4.403, 20.316], [4.836, 4.596, 15.218], [9.217, 9.696, 22.269], [6.27, 5.844, 14.067], [2.217, 5.538, 18.72], [2.124, 2.939, 17.634], [9.218, 2.004, 22.322], [7.577, 2.164, 17.082], [3.97, 8.401, 21.899], [7.468, 1.679, 20.508], [7.56, 10.341, 18.129], [5.719, 5.815, 20.8], [4.472, 0.255, 16.463], [0.125, 9.597, 16.227], [4.482, 7.794, 13.473], [6.581, 4.714, 16.35], [2.219, 7.255, 22.324], [8.878, 5.57, 18.644], [5.718, 0.566, 20.798], [9.219, 7.254, 22.324], [6.137, 8.6, 18.135], [2.096, 8.28, 18.37], [3.967, 4.401, 20.317], [0.485, 9.504, 18.172], [7.469, 9.652, 20.312], [8.214, 5.348, 15.041], [3.967, 9.651, 20.315], [2.058, 1.078, 14.738], [2.217, 9.696, 22.272], [2.218, 0.566, 20.799], [0.47, 6.929, 20.509], [9.219, 0.567, 20.797], [5.719, 2.006, 22.323], [5.718, 4.447, 22.274], [9.395, 0.464, 18.71], [6.039, 5.75, 18.723], [7.469, 3.151, 21.899], [3.969, 1.679, 20.509], [2.232, 0.268, 18.198], [3.969, 6.928, 20.512], [7.467, 4.402, 20.315], [2.216, 4.446, 22.275], [7.126, 4.003, 18.163], [9.22, 5.816, 20.799], [7.455, 7.123, 18.235], [0.706, 6.356, 16.607], [5.398, 3.142, 18.362], [2.769, 1.402, 16.501], [3.58, 4.012, 18.334], [9.219, 4.445, 22.272], [3.97, 5.274, 16.903], [8.845, 8.622, 15.649], [5.72, 9.697, 22.271], [2.502, 6.768, 17.061], [6.69, 3.778, 12.592], [3.969, 3.151, 21.9], [6.902, 8.413, 14.472], [0.272, 0.317, 14.556], [0.152, 4.982, 17.867], [7.568, 10.096, 16.158], [1.956, 0.456, 10.94], [0.323, 8.121, 10.499], [3.401, 2.199, 13.696], [5.897, 10.056, 14.992], [4.062, 2.783, 15.662], [3.515, 3.397, 11.166], [5.605, 1.711, 17.2], [4.836, 3.595, 13.305], [7.59, 3.283, 14.502], [9.532, 1.561, 15.22]]}, "run_times": ["melt and quench of 2 cells with the learned potential PET-MAD, 64 runs (158 atoms): 2,810 to 4,881 s each on 4 vCPUs (AMD EPYC, Intel Xeon).", "r²SCAN relaxation, 128 runs (158 atoms): 86 to 916 s each on 16 vCPUs (AMD EPYC, Intel Xeon).", "HSE06 single point, 4 runs (158 atoms): 367 to 1,049 s each on 16 vCPUs (AMD EPYC, Intel Xeon)."]}